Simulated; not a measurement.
{"film": "amorphous InGaZnO₄ of low density (5.53 g/cm³)", "defect": "an oxygen vacancy", "method": "Plane-wave PAW DFT in VASP 6.6.1, with the potentials In_d, Ga_d_GW, Zn, O and H, at 450 eV, in a periodic amorphous cell of about 72 metal atoms, made self-consistent at the one k-point (¼, ¼, ¼). Each run begins with a rough one in PBEsol, which in a charged cell gives a BRMIX warning, as it starts from neutral atoms. Every run is a single point at a structure that r²SCAN relaxed in our DFT code, in a cell that a learned potential had quenched. A defect's structure is a minimum from a search about one site. It needn't be the lowest there, nor its charge the stable one. The cell has one defect for about 100 O, and a uniform background cancels any charge. Its O are matched to the perfect film's by the least movement, which also names any vacant site, and a distance from the defect is from the nearest of that site and its H. r²SCAN and LAK are meta-GGAs, and HSE06 is a screened hybrid. A quadrupole coupling, as NMR sees it, is C_Q = eQV_zz/h, where V_zz is the largest principal value in size of the electric field gradient at the nucleus, with the atoms at rest and no spin. η is that tensor's asymmetry, from 0 to 1, and near 1 the sign of C_Q means little. Q is 2.85783 for ²H, −25.58 for ¹⁷O, 772 for ¹¹⁵In, 107 for ⁷¹Ga and 122 for ⁶⁷Zn, in mb (Pyykkö, Mol. Phys. 116, 1328, 2018), the last good to 8%. The cores are frozen, so their polarisation is left out. The atoms described are any H, any hydroxyl's O, the nearest metal to any H on metal and, where electrons are trapped, the nearby metal or pair of metals whose spheres gain most s electrons in r²SCAN. Beside an H, those must also match the metals that hold the electrons in our DFT code. If that leaves no O or no metal, the most changed one is added, which is that within 4 Å whose 1s level the defect moves most, up or down. In, Ga and Zn count as bonded to O within 2.65, 2.35 and 2.5 Å, and to H within 2.45, 2.2 and 2.25, and H to O within 1.3.", "film's_making": "The film is modelled by 8 cubic, periodic and stoichiometric cells of 168 atoms, with no surface and no hydrogen of their own. A learned potential cooled each from a melt, at 10 K/ps from 1,900 to 700 K, in a swollen box that it then released, which left it less dense, with wider voids. r²SCAN relaxed the cells to zero pressure, though a cube keeps a shear stress of about 1 GPa, and aged them: it put a vacancy (neutral, and +2) or a proton at each O, or a hydride beside each metal atom, relaxed, undid that and relaxed again, and kept any form that was over 0.04 eV lower with no O–O or metal–metal bond. A wider search can still find lower ones. A sputtered or ALD film isn't made so, and its structure may differ.", "known_errors": "Against PySCF's r²SCAN with all electrons in 11 small molecules, the gradients at In, Ga and Zn were on average 10 to 12% too small with the usual potentials, and 2 to 4% with semicore ones, which free the next s and p shells. With either they were about 4% too small at O, and 3% too large at H. In four cells of amorphous InGaZnO₄, semicore potentials raised In's by 10%, Ga's by 9% and Zn's by 4%. No value here is corrected for that. In five defects' cells with the usual potentials, a cutoff of 600 eV or four k-points moved an element's in r²SCAN by under 1% on average. No larger cell was tried, and no second code has repeated a film.", "lab_check": "Against seven measured couplings of Zn, Ga and O in crystalline oxides and hydroxides, r²SCAN's median miss was 20%, which misses our bar of 15%, LAK's 20% and HSE06's 18%. r²SCAN's were 20 to 26% too small at three Ga, 43% at the one Zn, and up to 17% too large at three O. With semicore potentials, which we tried afterwards, its median miss was 18%. We found none at In or H, or in a film.", "series": "Quadrupole couplings: oxygen vacancies in amorphous InGaZnO₄ of low density (5.53 g/cm³)", "cell": {"name": "cell 5, site 99", "atoms_with_no_defect": "In24 Ga24 Zn24 O96", "side_Å": 13.09, "film's_density_g/cm³": 5.53}, "charge": "0", "metals_about_the_vacant_site_in_the_perfect_film": "In2Ga", "atoms_within_4_Å_of_the_defect_or_described_below,_by_their_numbers_in_this_cell,_xyz_in_Å": "the vacant site: 0.00 0.00 0.00; Ga 27: 1.09 1.41 0.21; In 20: 0.89 -0.60 -1.49; O 93: -0.37 2.45 0.91; O 166: 0.62 -2.57 0.47; O 145: -2.62 0.63 -0.17; In 12: -2.29 -1.26 0.67; Ga 29: -2.04 1.70 1.23; O 147: -1.84 0.17 2.29; O 116: -1.71 -2.18 -1.23; O 74: 2.38 1.18 1.54; O 161: 2.97 -1.16 -0.11; Zn 61: 2.63 -0.72 1.79; O 134: 1.82 2.72 -0.89; O 85: -0.08 -0.65 -3.40; Ga 45: 0.20 -2.75 2.21; O 130: 1.27 -2.71 -2.07; O 159: -1.65 -2.59 2.18; O 124: 2.62 -0.06 -2.76; O 92: 1.50 -1.87 3.11; Zn 58: 2.42 -3.11 -0.26; In 15: -0.25 -3.81 -1.06; Zn 55: 0.40 3.50 -1.82", "nuclei": [{"nucleus": "¹⁷O of atom 147", "is": "the most changed O within 4 Å", "neighbours_(and_how_many_O_each_metal_has)": "Ga at 1.85 Å (4 O), Ga at 1.87 Å (4 O), In at 2.21 Å (5 O)", "from_the_defect_Å": 2.94, "in_the_perfect_film": "Ga at 1.83 Å (4 O), Ga at 1.86 Å (4 O), In at 2.25 Å (6 O)", "moved_from_there_Å": 0.11, "in_the_perfect_film_in_r²SCAN": {"C_Q_MHz": 5.09, "η": 0.82}, "C_Q_MHz": {"r²SCAN": 4.82, "LAK": 4.31, "HSE06": 5.09}, "η": {"r²SCAN": 0.69, "LAK": 0.74, "HSE06": 0.68}}, {"nucleus": "¹¹⁵In of atom 20", "is": "a metal with a share of the trapped electrons", "neighbours": "O at 2.14, 2.21, 2.22 and 2.56 Å; nearest metal Ga at 2.65 Å", "from_the_defect_Å": 1.84, "in_the_perfect_film": "O at 2.05, 2.12, 2.15, 2.19 and 2.29 Å; nearest metal Ga at 2.96 Å", "moved_from_there_Å": 0.3, "s_electrons_gained_in_r²SCAN": 0.13, "in_the_perfect_film_in_r²SCAN": {"C_Q_MHz": -250, "η": 0.89}, "C_Q_MHz": {"r²SCAN": -392, "LAK": -400, "HSE06": -418}, "η": {"r²SCAN": 0.35, "LAK": 0.34, "HSE06": 0.34}}, {"nucleus": "⁷¹Ga of atom 27", "is": "a metal with a share of the trapped electrons", "neighbours": "O at 1.86, 1.86 and 1.93 Å; nearest metal In at 2.65 Å", "from_the_defect_Å": 1.8, "in_the_perfect_film": "O at 1.84, 1.84, 1.86 and 1.87 Å; nearest metal Zn at 3.03 Å", "moved_from_there_Å": 0.33, "s_electrons_gained_in_r²SCAN": 0.08, "in_the_perfect_film_in_r²SCAN": {"C_Q_MHz": 12.7, "η": 0.94}, "C_Q_MHz": {"r²SCAN": 11.7, "LAK": 12.4, "HSE06": 12.6}, "η": {"r²SCAN": 0.53, "LAK": 0.65, "HSE06": 0.53}}], "other_atoms_within_4_Å": {"columns": "the atom (and its neighbours), its distance from the defect in Å, C_Q in MHz in the perfect film in r²SCAN, the same here in r²SCAN, LAK and HSE06, and η here in r²SCAN", "rows": ["O 93 (InGa2) 2.64 5.28 5.49 5.02 5.75 0.10", "O 166 (InGaZn) 2.69 3.20 -2.61 -2.47 -2.77 0.34", "O 145 (InGa2) 2.70 5.74 5.29 4.83 5.52 0.22", "In 12 (5 O, was 6 O) 2.70 175 237 233 249 0.49", "Ga 29 (4 O) 2.92 13.6 13.0 13.0 13.4 0.66", "O 116 (In4) 3.03 -1.69 -2.10 -2.06 -2.15 0.53", "O 74 (GaZn2) 3.07 4.47 4.72 4.44 4.84 0.38", "O 161 (InGaZn2) 3.19 -3.15 -4.16 -4.02 -4.31 0.43", "Zn 61 (4 O) 3.26 19.5 21.7 22.0 22.0 0.61", "O 134 (GaZn2) 3.39 4.91 4.66 4.29 4.93 0.38", "O 85 (In3Zn, was In3) 3.46 2.18 1.91 1.66 2.00 0.06", "Ga 45 (4 O) 3.53 19.6 22.0 22.1 22.9 0.45", "O 130 (In3Zn) 3.64 2.27 2.31 2.13 2.47 0.53", "O 159 (In2Ga) 3.77 3.78 3.79 3.51 3.96 0.11", "O 124 (In2Ga) 3.81 5.26 5.30 4.92 5.53 0.63", "O 92 (In2GaZn) 3.92 2.34 2.31 2.09 2.42 0.66", "Zn 58 (6 O) 3.95 -37.5 -28.7 -29.2 -29.7 0.75", "In 15 (6 O) 3.96 141 150 149 158 0.67", "Zn 55 (4 O) 3.97 -28.4 -27.5 -27.6 -29.2 0.38"]}, "run_times": ["r²SCAN ground state, with core levels and field gradients, in VASP, 2 runs (167 to 168 atoms): 653 to 856 s each on 16 vCPUs (AMD EPYC, Intel Xeon).", "LAK ground state, with core levels and field gradients, in VASP (167 atoms): 1,052 s on 16 vCPUs (AMD EPYC).", "HSE06 ground state, with core levels and field gradients, in VASP (167 atoms): 4,042 s on 16 vCPUs (AMD EPYC)."]}